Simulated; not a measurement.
{"formula": "MgCdSe2", "space_group": "Pmc2_1", "property": "lattice thermal conductivity", "of": {"temperature_K": 600}, "method": {"name": "the phonons' Boltzmann equation with three-phonon, four-phonon and isotope scattering, and wave-like tunnelling between branches, on forces from r²SCAN+rVV10", "program": "The DFT code, phono3py 4.13 and FourPhonon 1.3, with our own scripts for the force constants", "known_error": "In our tests near 300 K, some in PBEsol, crystals that were too anharmonic for this method or had imaginary modes came out at 0.3 to 4 times the measured value."}, "notes": ["Mg and Cd are ordered here on sites with like surroundings, over which a real sample may mix them at random. The conductivity is the ordered model's. Scattering by disorder is left out, so the disordered alloy's may be several times lower, above all where it mixes unlike masses.", "An element's sites are numbered in the order in which the structure lists them.", "Wavevectors q are in the reciprocal axes of the conventional cell.", "The remaining notes are on the crystal's structure and ground state.", "The gap in r²SCAN+rVV10 is typically 20 to 30% too narrow, by our tests."], "caution": "Some of these results are doubtful; see the notes after them.", "structure": {"cell": {"a": 4.265, "b": 7.364, "c": 6.928}, "sites": [["Mg", "2a", 0, 0.1665, 0], ["Cd", "2b", 0.5, 0.3317, 0.4983], ["Se", "2a", 0, 0.1594, 0.6297], ["Se", "2b", 0.5, 0.3269, 0.1157]], "relaxed_in": "r²SCAN+rVV10", "starting_structure": "a calculated one from the Alexandria database"}, "values": {"conductivity_W_per_m_K": null}, "ground_state": {"method": "r²SCAN+rVV10", "program": "dft", "energy_above_hull_meV_per_atom": 12, "magnetic_order": "none"}, "notes_on_the_results": {"notes": ["The conductivity isn't settled, since in displacements as large as thermal motion's at 600 K the cubic forces are 32.9% of the harmonic ones, and we trust force constants of the lattice at rest only up to 30%. Its phonons' widths are on average 3.2% of their frequencies. The fitted force constants give no imaginary phonon.", "The solution itself came to 2.22 W/(m K), as a mean over directions. That and the figures below may be far off, and count as no values. In our tests, crystals that were too anharmonic mostly came out at 0.4 to 0.9 times their measured conductivities, but CuI at 4 times. The force constants were fitted to the forces in 178 randomly displaced supercells, with Born charges found by perturbation theory with r²SCAN.", "By direction, the solution came to 2.55 W/(m K) along a, 1.95 along b and 2.15 along c.", "The heat capacity is 1.50 MJ/(m³ K). In displacements as large as classical thermal motion's, the cubic forces are 33% of the harmonic ones. The strongest bonds set that figure, which says little of a loosely held atom. Over all the modes, most of which carry little heat, the phonons' widths are on average 3.2% of their frequencies, and would be 1.5% without four-phonon scattering. Four-phonon collisions make 33% of the scattering of those that carry the heat.", "Half of the heat is carried by phonons below 31 cm⁻¹, and nine tenths below 88, in a spectrum that reaches 325 and whose widest gap runs from 198 to 270. Half is carried by free paths of over 31 nm, in modes that hold 1.1% of the heat capacity. Half is carried by phonons that are faster than 1.7 km/s, and half by those that live longer than 18 ps. These medians follow whichever modes still carry the heat, so more scattering can raise them.", "By frequency, in steps of 20 cm⁻¹ from zero, the shares of the heat are 27, 35, 16, 9, 4, 3 and 2%, with 3% above 140. By branch, counted from the lowest at each wavevector, the first 6 carry 23, 26, 19, 5, 4 and 3%, and the other 18 together 19%.", "These are the 8 modes with the largest shares of the heat on this mesh of 1,377 wavevectors, each with its number of equivalent wavevectors, its frequency, speed and lifetime, and their joint share: branch 3 at q = (1/17, 0, 0), ×2, 18 cm⁻¹, 3.8 km/s, 88 ps, 2.8%; branch 3 at q = (0, 0, 1/9), ×2, 23 cm⁻¹, 4.2 km/s, 51 ps, 2.4%; branch 3 at q = (0, 1/9, 0), ×2, 20 cm⁻¹, 3.9 km/s, 60 ps, 2.2%; branch 3 at q = (1/17, 0, 1/9), ×4, 27 cm⁻¹, 3.7 km/s, 36 ps, 2.1%; branch 3 at q = (1/17, 1/9, 0), ×4, 27 cm⁻¹, 3.8 km/s, 32 ps, 1.9%; branch 2 at q = (1/17, 1/9, 1/9), ×8, 17 cm⁻¹, 2.0 km/s, 54 ps, 1.7%; branch 2 at q = (0, 1/9, 1/9), ×4, 15 cm⁻¹, 2.1 km/s, 79 ps, 1.6%; branch 3 at q = (1/17, 1/9, 1/9), ×8, 34 cm⁻¹, 3.5 km/s, 16 ps, 1.5%. The modes nearest Γ also stand for the longer waves that the mesh misses, so their shares, and those of the lowest frequencies, depend on the mesh. The four-phonon rates are sampled at random, so the lifetime and share of a mode that is scattered mostly that way can be far off.", "It would be 60% higher without four-phonon scattering, 1% higher with one isotope of each element, and 2% lower by relaxation times, which treat every collision as resisting the flow. Tunnelling between modes gives 5% of it, or 0.11 W/(m K), which is left out of the shares of the heat above. Our own correction for the longest sound waves, which phono3py's mesh samples poorly, gives 11% of the conductivity. In grains of 100 nm, whose walls scatter every phonon, it is 1.53 W/(m K), or 69% as much. That includes 0.11 W/(m K) of tunnelling, which was calculated again with the walls' scattering added to the modes' widths. Of the heat in those grains, tunnelling aside, half is carried below 42 cm⁻¹ and nine tenths below 109, and the lowest three branches carry 56%. With tunnelling, the conductivity within such a grain is 1.85 W/(m K) along a, 1.31 along b and 1.42 along c. Tunnelling isn't calculated again for the mean values without four-phonon scattering and with one isotope of each element, but is held at 0.11 W/(m K).", "By the fitted force constants, the lowest optical mode at Γ is 34 cm⁻¹, moving the atoms mostly along a, with 65% of its kinetic energy on Cd and 35% on Se (35% on Se1); and the lowest mode of the waves that double the cell, at q = (0, 1/2, 0), is 31 cm⁻¹, moving the atoms mostly along a, with 58% of its kinetic energy on Cd and 40% on Se (32% on Se1). Under 40 cm⁻¹ the fit can be off by tens of cm⁻¹, and can hide a weak instability. A mode can be low because its atoms are heavy, so these shares needn't show which atom is held most loosely.", "A separate calculation of its harmonic spectrum, by frozen waves, found no imaginary mode at its own wavevectors."]}, "run_times": {"this_property": ["Drawing of randomly displaced supercells: 1 s on 4 vCPUs (AMD EPYC).", "r²SCAN+rVV10 single point, 162 runs: from 5 s (24 atoms, 12 k-points) to 37 s (40 atoms, 3×3×3 k-mesh) on 16 vCPUs (AMD EPYC), summing to 33 min.", "r²SCAN+rVV10 single point, 20 runs (24 atoms): from 19 s to 23 s (both of those: 2×2×2 k-mesh) on 4 vCPUs (AMD EPYC), summing to 7.0 min.", "r²SCAN DFPT permittivity and Born charges with their ground state (8 atoms, 72 k-points, 200-point k-mesh for the density and further k-points of its own for the field's response): 36 s on 16 vCPUs (AMD EPYC).", "phono3py and FourPhonon, phonon Boltzmann transport with three-phonon scattering and randomly sampled four-phonon processes, after a fit of force constants to given forces (8 atoms, 1,377 three-phonon q-points): 4.0 min on 16 vCPUs (AMD EPYC).", "Together these used 11 vCPU-hours."]}}